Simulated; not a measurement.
{"formula": "Cu4PtO5", "space_group": "P2/m", "property": "electronic permittivity and Born charges", "method": {"name": "HSE06 perturbation theory, with the ions held, on the structure from r²SCAN, in its magnetic order and averaged over that order's domains", "program": "dft", "known_error": "In our tests of HSE06 on 15 magnetic insulators, beside four in which it gave no value or didn't finish, the electronic permittivity was typically 6% from the measured one, and no crystal's mean error was much over 10%, except in two compounds of Eu, whose values were 20 and 51% too high."}, "notes": ["The indices and the reflectance, at normal incidence, hold well below the gap and above the vibrations, and the polarisability is by Clausius and Mossotti's relation. A single permittivity is a mean over directions, and the single index and the reflectance follow from the mean electronic permittivity. The principal indices are listed lowest first, and the birefringence is their spread.", "Tensors have x along a and y in the plane of a and b, and a Born tensor is that of the atom at its site's listed position, with a row for each direction of the field. An element's sites are numbered in the structure's order.", "The structure's stability wasn't tested in HSE06.", "The values leave out spin–orbit coupling.", "The remaining notes are on the crystal's structure and ground state.", "r²SCAN binds monovalent Cu in oxides too weakly against divalent Cu and the metal, by about 0.1 eV for each Cu atom in our test against measurement. So it makes Cu₂O unstable against CuO and Cu, though the real one is stable.", "r²SCAN can choose the wrong magnetic order, or give one to a crystal that really has none."], "caution": "Some of these results are doubtful; see the notes after them.", "values": {"electronic_permittivity": 5.92, "refractive_index": 2.43, "principal_refractive_indices": [2.3, 2.491, 2.505], "birefringence": 0.205, "reflectance_below_the_gap": 0.174, "electronic_polarisability_Å3_per_formula_unit": 16.6, "electronic_permittivity_tensor": [[5.77, 0, -0.46], [0, 6.28, 0], [-0.46, 0, 5.72]], "born_charges_e": [{"site": "Cu1", "mean": 2.0, "tensor": [[1.91, 0, -1.04], [0, 2.2, 0], [-1.19, 0, 1.89]]}, {"site": "Cu2", "mean": 1.93, "tensor": [[1.64, 0, 0.76], [0, 2.2, 0], [1.08, 0, 1.95]]}, {"site": "Cu3", "mean": 1.92, "tensor": [[1.73, 0, -1.0], [0, 2.56, 0], [-0.84, 0, 1.47]]}, {"site": "Cu4", "mean": 1.93, "tensor": [[1.58, 0, -0.95], [0, 2.31, 0], [-1.02, 0, 1.89]]}, {"site": "Cu5", "mean": 2.13, "tensor": [[2.14, 0, 0.54], [0, 2.07, 0], [0.65, 0, 2.17]]}, {"site": "Pt", "mean": 1.17, "tensor": [[1.2, 0, 1.99], [0, 1.41, 0], [1.65, 0, 0.91]]}, {"site": "O1", "mean": -1.63, "tensor": [[-1.58, 0, -0.55], [0, -2.04, 0], [-0.36, 0, -1.28]]}, {"site": "O2", "mean": -1.96, "tensor": [[-1.69, -0.08, 0.21], [-0.02, -2.19, 0.01], [0.06, 0.05, -1.98]]}, {"site": "O3", "mean": -1.78, "tensor": [[-1.74, -0.14, -0.16], [-0.12, -2.06, -0.15], [-0.07, -0.26, -1.56]]}]}, "structure": {"cell": {"a": 4.172, "b": 5.17, "c": 10.552, "beta": 100.32}, "sites": [["Cu", "1a", 0, 0, 0], ["Cu", "1e", 0.5, 0.5, 0], ["Cu", "2m", 0.2013, 0, 0.3955], ["Cu", "2m", 0.4096, 0, 0.8063], ["Cu", "2n", 0.0673, 0.5, 0.1992], ["Pt", "2n", 0.3081, 0.5, 0.6063], ["O", "2k", 0, 0.2434, 0.5], ["O", "4o", 0.2067, 0.2486, 0.9045], ["O", "4o", 0.3814, 0.249, 0.29]], "relaxed_in": "r²SCAN", "starting_structure": "a calculated one from the Materials Project"}, "ground_state": {"method": "r²SCAN", "program": "dft", "energy_above_hull_meV_per_atom": 17, "magnetic_order": "antiferromagnetic"}, "notes_on_the_results": {"notes": ["Where the gap without exact exchange is narrow or closed, as it is here, HSE06's electronic permittivity can be far off.", "The remaining notes are on the crystal's structure and ground state.", "In its magnetic order, a distortion shifts atoms by up to 0.03 Å, which is averaged out in the structure that is given.", "The ground state's band edges weren't searched for again with spin–orbit coupling, so its gap with that may be too wide.", "Without a U, the gap in r²SCAN of a compound with moments on an open d shell can be several times too narrow."]}, "run_times": {"this_property": ["HSE06 single point (40 atoms, 18 k-points, spin-polarised): 3.2 min on 16 vCPUs (Intel Xeon).", "HSE06 DFPT permittivity and Born charges with their ground state (40 atoms, 18 k-points, further k-points of its own for the field's response, spin-polarised): 48 min on 32 vCPUs (Intel Xeon).", "Together these used 26 vCPU-hours."]}}